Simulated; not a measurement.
{"formula": "Ir2Ga9", "space_group": "Pc", "property": "electric field gradients and quadrupole couplings", "method": {"name": "r²SCAN", "program": "dft", "known_error": "These runs use's own PAW data, which differ from the ground state's."}, "notes": ["The gradients are for atoms at rest. Vzz is the tensor's principal value of largest size. A coupling is the size of eQVzz/h, for the isotope's tabulated quadrupole moment Q (Stone, IAEA, INDC(NDS)-0833, 2021). A site's number counts its element's sites in the structure's order.", "Spin–orbit coupling is left out, which can move the gradients at and beside Ir. In our tests it moved some heavy elements' by next to nothing, and Bi's in Bi₂Se₃ by over half."], "caution": "Some of these results are doubtful; see the notes after them.", "values": {"sites": {"Ir1": {"Vzz_1e21_V_per_m2": 6.63, "asymmetry": 0.58, "Vzz_axis": "along c (towards a neighbouring Ga)", "isotope": "191Ir", "quadrupole_coupling_size_MHz": 131, "highest_NQR_line_MHz": 69.0}, "Ir2": {"Vzz_1e21_V_per_m2": -3.88, "asymmetry": 0.16, "Vzz_axis": "towards a neighbouring Ga", "isotope": "191Ir", "quadrupole_coupling_size_MHz": 76.5, "highest_NQR_line_MHz": 38.4}, "Ga1": {"Vzz_1e21_V_per_m2": 8.16, "asymmetry": 0.33, "isotope": "69Ga", "quadrupole_coupling_size_MHz": 33.8, "highest_NQR_line_MHz": 17.2}, "Ga2": {"Vzz_1e21_V_per_m2": -10.3, "asymmetry": 0.47, "isotope": "69Ga", "quadrupole_coupling_size_MHz": 42.7, "highest_NQR_line_MHz": 22.1}, "Ga3": {"Vzz_1e21_V_per_m2": -7.89, "asymmetry": 0.96, "isotope": "69Ga", "quadrupole_coupling_size_MHz": 32.6, "highest_NQR_line_MHz": 18.7}, "Ga4": {"Vzz_1e21_V_per_m2": 4.39, "asymmetry": 0.84, "isotope": "69Ga", "quadrupole_coupling_size_MHz": 18.2, "highest_NQR_line_MHz": 10.1}, "Ga5": {"Vzz_1e21_V_per_m2": -13.8, "asymmetry": 0.65, "isotope": "69Ga", "quadrupole_coupling_size_MHz": 57.1, "highest_NQR_line_MHz": 30.5}, "Ga6": {"Vzz_1e21_V_per_m2": 10.7, "asymmetry": 0.29, "isotope": "69Ga", "quadrupole_coupling_size_MHz": 44.4, "highest_NQR_line_MHz": 22.5}, "Ga7": {"Vzz_1e21_V_per_m2": -13.6, "asymmetry": 0.53, "isotope": "69Ga", "quadrupole_coupling_size_MHz": 56.4, "highest_NQR_line_MHz": 29.5}, "Ga8": {"Vzz_1e21_V_per_m2": -14.5, "asymmetry": 0.52, "isotope": "69Ga", "quadrupole_coupling_size_MHz": 60.1, "highest_NQR_line_MHz": 31.4}, "Ga9": {"Vzz_1e21_V_per_m2": -8.91, "asymmetry": 0.71, "isotope": "69Ga", "quadrupole_coupling_size_MHz": 36.8, "highest_NQR_line_MHz": 19.9}}}, "structure": {"cell": {"a": 6.441, "b": 6.397, "c": 8.766, "beta": 93.6}, "sites": [["Ir", "2a", 0, 0.1157, 0], ["Ir", "2a", 0.482, 0.3791, 0.3361], ["Ga", "2a", 0.1462, 0.441, 0.1553], ["Ga", "2a", 0.1439, 0.2484, 0.4381], ["Ga", "2a", 0.3425, 0.2515, 0.8881], ["Ga", "2a", 0.3624, 0.9393, 0.6683], ["Ga", "2a", 0.551, 0.3734, 0.6226], ["Ga", "2a", 0.6304, 0.9729, 0.9621], ["Ga", "2a", 0.8041, 0.2252, 0.2279], ["Ga", "2a", 0.8244, 0.437, 0.8979], ["Ga", "2a", 0.9729, 0.1681, 0.7038]], "relaxed_in": "r²SCAN", "starting_structure": "a measured one from the Crystallography Open Database"}, "ground_state": {"method": "r²SCAN", "program": "dft", "energy_above_hull_meV_per_atom": 0, "magnetic_order": "none"}, "notes_on_the_results": {"notes": ["At Ir2, a coarser mesh of k-points changes the gradient by 6%.", "By Löwdin's projections in the DFT code, Ir1's d orbitals hold 8.08 electrons, and dxy + dx²−y² − (dxz + dyz)/2 − dz² is +0.02, with z along the axis of Vzz; Ir2's d orbitals hold 8.08 electrons, and dxy + dx²−y² − (dxz + dyz)/2 − dz² is −0.02, with z along the axis of Vzz. These counts move charge from anions to cations, so they compare only between sites with like neighbours, and to about 0.03 electron. A positive imbalance makes Vzz more positive, but uneven p orbitals, which aren't counted, often outweigh it.", "The gradient at Ir1 and Ir2 is less sure than the known error says.", "At Ga1, Ga2, Ga3, Ga4, Ga5, Ga6, Ga7, Ga8 and Ga9, a coarser mesh of k-points may change the gradient by up to a quarter, or by 0.04 × 10²¹ V/m² where it is small.", "Where the asymmetry is near 1, Vzz's sign and axis say little."]}, "run_times": {"this_property": ["r²SCAN single point with electric field gradients (22 atoms, 540 k-points): 4.8 min on 16 vCPUs (Intel Xeon).", "r²SCAN single point with electric field gradients on a coarser k-mesh as a check (22 atoms, 280 k-points): 76 s on 16 vCPUs (Intel Xeon).", "r²SCAN single point (22 atoms, 280 k-points): 57 s on 16 vCPUs (AMD EPYC).", "Together these used 1.9 vCPU-hours."]}}